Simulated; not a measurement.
{"formula": "Ti5RuZn4", "space_group": "P4/mmm", "property": "Bader charges", "method": {"name": "r²SCAN, with Bader's analysis of the density", "program": "our DFT code", "known_error": "In our tests on over 100 crystals, our DFT code's and VASP's mean charges of an element differed by 0.01 e in the median, and by about 0.3 e at most, in perchlorates, where our DFT code's match a calculation with all the electrons."}, "notes": ["Sites are numbered by element in the order of the structure's list, and are given only where an element's atoms differ by 0.05 e or more.", "A Bader charge is not an oxidation state: in a salt it's usually smaller, and in an alloy it also counts how the atoms share the space.", "Our own script averages the atoms' charges, and gives any maximum of the density on a bond between two like atoms of a non-metal or metalloid to those atoms.", "Electrons between the atoms, as in an electride, count as an atom's unless the density has a maximum there."], "caution": "The crystal's structure or ground state is in some doubt; see the notes after the results.", "structure": {"cell": {"a": 3.104, "c": 15.617}, "sites": [["Ti", "1a", 0, 0, 0], ["Ti", "2g", 0, 0, 0.2018], ["Ti", "2g", 0, 0, 0.4041], ["Ru", "1d", 0.5, 0.5, 0.5], ["Zn", "2h", 0.5, 0.5, 0.1005], ["Zn", "2h", 0.5, 0.5, 0.3027]], "relaxed_in": "r²SCAN", "starting_structure": "a calculated one from the Alexandria database"}, "values": {"mean_charges_e": {"Ti": 1.18, "Ru": -1.65, "Zn": -1.06}, "charges_of_unlike_sites_e": {"Ti1": 1.09, "Ti2": 1.09, "Ti3": 1.31}, "mean_basin_volumes_Å3": {"Ti": 11.3, "Ru": 21.1, "Zn": 18.2}}, "ground_state": {"method": "r²SCAN", "program": "our DFT code", "energy_above_hull_meV_per_atom": 35, "magnetic_order": "antiferromagnetic"}, "notes_on_the_results": {"notes": ["The remaining notes are on the crystal's structure and ground state.", "DFT often gives a metal weak moments that the real one lacks, so this one's may not be real."]}, "run_times": {"this_property": ["Our DFT code, r²SCAN single point with Bader charges (20 atoms, 288 k-points, spin-polarised): 49 s on 16 vCPUs (AMD EPYC)."]}}